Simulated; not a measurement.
{"material": "β-In₀.₅Ga₁.₅O₃/β-In₀.₂₅Ga₁.₇₅O₃ on β-Al₀.₂₅In₀.₅Ga₁.₂₅O₃(010)", "family": "junctions of β-Ga₂O₃'s alloys", "design": {"substrate": "beta-Al0.25In0.5Ga1.25O3", "face": "010", "first": "beta-In0.5Ga1.5O3", "second": "beta-In0.25Ga1.75O3"}, "junction": "β-In₀.₅Ga₁.₅O₃/β-In₀.₂₅Ga₁.₇₅O₃ on β-Al₀.₂₅In₀.₅Ga₁.₂₅O₃(010)", "structure": "β-gallia", "substrate": "β-Al₀.₂₅In₀.₅Ga₁.₂₅O₃", "face": "(010)", "method": {"program": "dft", "version": "0.2.0 for most permittivities and relaxations of superlattices", "settings": "PAW at 520 eV. Each layer is relaxed in r²SCAN as a strained bulk crystal. Its band edges are those of a dielectric-dependent hybrid, which is PBE0 with its share of exact exchange set once to the inverse of the layer's electronic permittivity in r²SCAN. r²SCAN adds the shifts from a finer k-mesh and from spin–orbit coupling. The potentials at the atoms of an r²SCAN superlattice line up the two layers, whose middles are held while the interfaces relax, and the barriers are the mean of its two interfaces'."}, "check_against_measurements": {"summary": "The barrier for electrons was compared with 10 measured junctions of β-(Al,Ga)₂O₃ on β-Ga₂O₃ (Bhuiyan et al., 2020, 2021 and 2023; Wakabayashi et al., 2018), each a valence offset from photoemission plus measured gaps, with up to 52% Al, which was rounded to eighths. Its mean error was 0.07 eV in a value and 0.12 eV in a change between two junctions, but nine of the ten come from one laboratory and are uncertain by 0.15 to 0.2 eV, and four are on (100), which isn't offered here since its calculated value depends by up to 0.2 eV on where the alloy's cell is cut. The barrier for holes, on which the type of alignment rests, failed its check, and the face's effect, alloys with In or more Al, other substrates and the gaps are unchecked.", "properties": {"barrier for electrons": {"bar": "met", "least_change_taken_as_resolved": "0.2 eV"}}, "failed": {"barrier for holes": "an error in a change of 0.133 eV, against a bar of 0.06 and 0.125 for predicting no change"}}, "warnings": "An alloy is one small ordered cell, the interfaces are undoped, and the atoms don't vibrate. Whether a layer could be grown, or would relax its strain, separate or take another structure, is untested.", "definitions": "The barrier for electrons is the second layer's conduction edge less the first's, and that for holes is the first's valence edge less the second's. Of the four methods, the last is the result, and the only one that the check against measurements speaks of. The substrate only sets the lattice in the plane. Strain is positive under tension, against a lattice that in an alloy is interpolated linearly between calculated ones.", "barriers_from_the_first_layer_into_the_second_eV": {"r²SCAN": {"electrons": 0.178, "holes": 0.029}, "HSE06": {"electrons": 0.188, "holes": 0.035}, "dielectric-dependent hybrid": {"electrons": 0.193, "holes": 0.043}, "that hybrid with spin–orbit coupling": {"electrons": 0.193, "holes": 0.042}}, "calculated_alignment": "between straddling and staggered, as one barrier is under 0.1 eV", "layers": [{"material": "β-In₀.₅Ga₁.₅O₃", "is_an_ordered_model_of_an_alloy": true, "strains_along_the_cell_vectors_in_the_plane_percent": [-0.41, -0.44], "principal_strains_in_the_plane_percent": [-0.46, -0.4], "strain_along_the_growth_percent": 0.44, "mean_bonds_A": {"In–O": 2.146, "Ga–O": 2.026, "Ga–O in tetrahedra": 1.849}, "electronic_permittivity_r2scan": 3.84, "share_of_exact_exchange": 0.26, "orbitals_of_the_edges_r2scan": {"valence": {"O 2p": 0.986, "Ga 3d": 0.011}, "conduction": {"O 2s": 0.297, "O 2p": 0.025, "In 5s": 0.192, "Ga 4s": 0.473, "Ga 4p": 0.01}}, "gap_eV": {"r²SCAN": 2.494, "HSE06": 3.605, "dielectric-dependent hybrid": 4.415, "that hybrid with spin–orbit coupling": 4.416}, "structure_before_relaxing_A": {"symbols": ["O", "O", "O", "O", "O", "O", "O", "O", "O", "O", "O", "O", "In", "In", "Ga", "Ga", "Ga", "Ga", "Ga", "Ga"], "cell": [[5.89, 0.0, 0.0], [-2.797629, 12.246515, 0.0], [0.0, 0.0, 3.141125]], "positions": [[0.186291, 2.020675, 0.0], [2.83208, 2.118647, 0.0], [0.126106, 6.074271, 0.0], [2.966265, 6.172243, 0.0], [0.260291, 10.127868, 0.0], [2.90608, 10.22584, 0.0], [4.365079, 0.048986, 1.570563], [1.659105, 4.00461, 1.570563], [4.304894, 4.102582, 1.570563], [-1.212523, 8.143932, 1.570563], [1.433266, 8.241904, 1.570563], [-1.272708, 12.197528, 1.570563], [3.089346, 4.163815, 0.0], [0.003025, 8.0827, 0.0], [1.401839, 1.959442, 1.570563], [1.690532, 10.287072, 1.570563], [4.430763, 1.102186, 0.0], [-1.338392, 11.144328, 0.0], [0.060422, 5.021071, 1.570563], [3.031949, 7.225444, 1.570563]]}, "structure_after_relaxing_A": {"symbols": ["O", "O", "O", "O", "O", "O", "O", "O", "O", "O", "O", "O", "In", "In", "Ga", "Ga", "Ga", "Ga", "Ga", "Ga"], "cell": [[5.89, 0.0, 0.0], [-2.797629, 12.246515, 0.0], [0.0, 0.0, 3.146701]], "positions": [[0.166758, 1.887209, -0.0], [2.775662, 1.96871, -0.0], [0.141034, 5.945367, 0.0], [2.951338, 6.301147, -0.0], [0.316709, 10.277805, 0.0], [2.925613, 10.359306, 0.0], [4.3852, 0.079019, 1.573351], [1.543088, 3.864886, 1.573351], [4.390785, 4.045881, 1.573351], [-1.298414, 8.200633, 1.573351], [1.549283, 8.381629, 1.573351], [-1.292828, 12.167495, 1.573351], [3.027278, 4.14167, 0.0], [0.065094, 8.104844, -0.0], [1.343463, 1.834389, 1.573351], [1.748908, 10.412126, 1.573351], [4.40672, 1.050062, -0.0], [-1.314348, 11.196452, 0.0], [0.052417, 4.964476, 1.573351], [3.039954, 7.282038, 1.573351]]}}, {"material": "β-In₀.₂₅Ga₁.₇₅O₃", "is_an_ordered_model_of_an_alloy": true, "strains_along_the_cell_vectors_in_the_plane_percent": [0.49, 1.01], "principal_strains_in_the_plane_percent": [0.36, 1.34], "strain_along_the_growth_percent": -0.52, "mean_bonds_A": {"In–O": 2.149, "Ga–O": 2.018, "Ga–O in tetrahedra": 1.852}, "electronic_permittivity_r2scan": 3.83, "share_of_exact_exchange": 0.261, "orbitals_of_the_edges_r2scan": {"valence": {"O 2p": 0.982, "Ga 4p": 0.007, "Ga 3d": 0.006}, "conduction": {"O 2s": 0.305, "O 2p": 0.014, "In 5s": 0.107, "Ga 4s": 0.56, "Ga 4p": 0.013}}, "gap_eV": {"r²SCAN": 2.701, "HSE06": 3.828, "dielectric-dependent hybrid": 4.651, "that hybrid with spin–orbit coupling": 4.652}, "structure_before_relaxing_A": {"symbols": ["O", "O", "O", "O", "O", "O", "O", "O", "O", "O", "O", "O", "In", "Ga", "Ga", "Ga", "Ga", "Ga", "Ga", "Ga"], "cell": [[5.89, 0.0, 0.0], [-2.797629, 12.246515, 0.0], [0.0, 0.0, 3.070423]], "positions": [[0.186291, 2.020675, 0.0], [2.83208, 2.118647, 0.0], [0.126106, 6.074271, 0.0], [2.966265, 6.172243, 0.0], [0.260291, 10.127868, 0.0], [2.90608, 10.22584, 0.0], [4.365079, 0.048986, 1.535211], [1.659105, 4.00461, 1.535211], [4.304894, 4.102582, 1.535211], [-1.212523, 8.143932, 1.535211], [1.433266, 8.241904, 1.535211], [-1.272708, 12.197528, 1.535211], [3.089346, 4.163815, 0.0], [0.003025, 8.0827, 0.0], [1.401839, 1.959442, 1.535211], [1.690532, 10.287072, 1.535211], [4.430763, 1.102186, 0.0], [-1.338392, 11.144328, 0.0], [0.060422, 5.021071, 1.535211], [3.031949, 7.225444, 1.535211]]}, "structure_after_relaxing_A": {"symbols": ["O", "O", "O", "O", "O", "O", "O", "O", "O", "O", "O", "O", "In", "Ga", "Ga", "Ga", "Ga", "Ga", "Ga", "Ga"], "cell": [[5.89, 0.0, 0.0], [-2.797629, 12.246515, 0.0], [0.0, 0.0, 3.070045]], "positions": [[0.14663, 1.862955, 0.0], [2.776547, 1.99008, 0.0], [0.189844, 6.144784, -0.0], [3.018218, 6.351455, -0.0], [0.250234, 10.128648, 0.0], [2.892856, 10.245154, 0.0], [4.342907, -0.000947, 1.535023], [1.536771, 3.929877, 1.535023], [4.460073, 4.125925, 1.535023], [-1.152841, 8.167218, 1.535023], [1.455113, 8.312366, 1.535023], [-1.307978, 12.131217, 1.535023], [3.055694, 4.195636, 0.0], [0.052578, 8.116156, -0.0], [1.34306, 1.838294, 1.535023], [1.668673, 10.311896, 1.535023], [4.387823, 1.019876, 0.0], [-1.359113, 11.110014, 0.0], [0.089786, 5.115032, 1.535023], [3.076839, 7.369512, 1.535023]]}}], "superlattice": {"thicknesses_A": {"β-In₀.₂₅Ga₁.₇₅O₃": 10.7, "β-In₀.₅Ga₁.₅O₃": 11.0}, "atoms_held": [2, 5, 9, 12, 16, 19, 22, 25, 29, 32, 36, 39, 44, 47, 50, 53, 58, 61, 64, 67, 71, 74, 78, 81, 85, 88, 93, 96, 100, 103, 107, 110, 113, 116, 121, 124, 127, 130, 135, 138], "structure_before_relaxing_A": {"symbols": ["O", "O", "O", "O", "O", "O", "O", "O", "O", "O", "O", "O", "O", "O", "O", "O", "O", "O", "O", "O", "O", "O", "O", "O", "O", "O", "O", "O", "O", "O", "O", "O", "O", "O", "O", "O", "O", "O", "O", "O", "O", "O", "In", "In", "In", "In", "Ga", "Ga", "Ga", "Ga", "Ga", "Ga", "Ga", "Ga", "Ga", "Ga", "Ga", "Ga", "Ga", "Ga", "Ga", "Ga", "Ga", "Ga", "Ga", "Ga", "Ga", "Ga", "Ga", "Ga", "O", "O", "O", "O", "O", "O", "O", "O", "O", "O", "O", "O", "O", "O", "O", "O", "O", "O", "O", "O", "O", "O", "O", "O", "O", "O", "O", "O", "O", "O", "O", "O", "O", "O", "O", "O", "O", "O", "O", "O", "O", "O", "In", "In", "In", "In", "In", "In", "In", "Ga", "Ga", "Ga", "Ga", "Ga", "Ga", "Ga", "Ga", "Ga", "Ga", "Ga", "Ga", "Ga", "Ga", "Ga", "Ga", "Ga", "Ga", "Ga", "Ga", "Ga"], "cell": [[5.89, 0.0, 0.0], [-2.797629, 12.246515, 0.0], [0.0, 0.0, 21.758611]], "positions": [[0.14663, 1.862955, -0.0], [0.14663, 1.862955, 3.070045], [0.14663, 1.862955, 6.14009], [0.14663, 1.862955, 9.210135], [2.776547, 1.99008, 3.070045], [2.776547, 1.99008, 6.14009], [2.776547, 1.99008, 9.210135], [0.189844, 6.144784, -0.0], [0.189844, 6.144784, 3.070045], [0.189844, 6.144784, 6.14009], [0.189844, 6.144784, 9.210135], [3.018218, 6.351455, 3.070045], [3.018218, 6.351455, 6.14009], [3.018218, 6.351455, 9.210135], [0.250234, 10.128648, -0.0], [0.250234, 10.128648, 3.070045], [0.250234, 10.128648, 6.14009], [0.250234, 10.128648, 9.210135], [2.892856, 10.245154, 3.070045], [2.892856, 10.245154, 6.14009], [2.892856, 10.245154, 9.210135], [1.545278, 12.245568, 1.535023], [1.545278, 12.245568, 4.605068], [1.545278, 12.245568, 7.675113], [1.536771, 3.929877, 1.535023], [1.536771, 3.929877, 4.605068], [1.536771, 3.929877, 7.675113], [1.536771, 3.929877, 10.745158], [4.460073, 4.125925, 1.535023], [4.460073, 4.125925, 4.605068], [4.460073, 4.125925, 7.675113], [-1.152841, 8.167218, 1.535023], [-1.152841, 8.167218, 4.605068], [-1.152841, 8.167218, 7.675113], [-1.152841, 8.167218, 10.745158], [1.455113, 8.312366, 1.535023], [1.455113, 8.312366, 4.605068], [1.455113, 8.312366, 7.675113], [-1.307978, 12.131217, 1.535023], [-1.307978, 12.131217, 4.605068], [-1.307978, 12.131217, 7.675113], [-1.307978, 12.131217, 10.745158], [3.055694, 4.195636, -0.0], [3.055694, 4.195636, 3.070045], [3.055694, 4.195636, 6.14009], [3.055694, 4.195636, 9.210135], [0.052578, 8.116156, 3.070045], [0.052578, 8.116156, 6.14009], [0.052578, 8.116156, 9.210135], [1.34306, 1.838294, 1.535023], [1.34306, 1.838294, 4.605068], [1.34306, 1.838294, 7.675113], [1.668673, 10.311896, 1.535023], [1.668673, 10.311896, 4.605068], [1.668673, 10.311896, 7.675113], [1.668673, 10.311896, 10.745158], [4.387823, 1.019876, -0.0], [4.387823, 1.019876, 3.070045], [4.387823, 1.019876, 6.14009], [4.387823, 1.019876, 9.210135], [-1.359113, 11.110014, 3.070045], [-1.359113, 11.110014, 6.14009], [-1.359113, 11.110014, 9.210135], [0.089786, 5.115032, 1.535023], [0.089786, 5.115032, 4.605068], [0.089786, 5.115032, 7.675113], [3.076839, 7.369512, 1.535023], [3.076839, 7.369512, 4.605068], [3.076839, 7.369512, 7.675113], [3.076839, 7.369512, 10.745158], [0.166758, 1.887209, 12.318508], [0.166758, 1.887209, 15.465209], [0.166758, 1.887209, 18.61191], [2.775662, 1.96871, 12.318508], [2.775662, 1.96871, 15.465209], [2.775662, 1.96871, 18.61191], [2.775662, 1.96871, -0.0], [0.141034, 5.945367, 12.318508], [0.141034, 5.945367, 15.465209], [0.141034, 5.945367, 18.61191], [2.951338, 6.301147, 12.318508], [2.951338, 6.301147, 15.465209], [2.951338, 6.301147, 18.61191], [2.951338, 6.301147, -0.0], [0.316709, 10.277805, 12.318508], [0.316709, 10.277805, 15.465209], [0.316709, 10.277805, 18.61191], [2.925613, 10.359306, 12.318508], [2.925613, 10.359306, 15.465209], [2.925613, 10.359306, 18.61191], [2.925613, 10.359306, -0.0], [4.3852, 0.079019, 10.745158], [4.3852, 0.079019, 13.891859], [4.3852, 0.079019, 17.03856], [4.3852, 0.079019, 20.185261], [1.543088, 3.864886, 13.891859], [1.543088, 3.864886, 17.03856], [1.543088, 3.864886, 20.185261], [4.390785, 4.045881, 10.745158], [4.390785, 4.045881, 13.891859], [4.390785, 4.045881, 17.03856], [4.390785, 4.045881, 20.185261], [-1.298414, 8.200633, 13.891859], [-1.298414, 8.200633, 17.03856], [-1.298414, 8.200633, 20.185261], [1.549283, 8.381629, 10.745158], [1.549283, 8.381629, 13.891859], [1.549283, 8.381629, 17.03856], [1.549283, 8.381629, 20.185261], [-1.292828, 12.167495, 13.891859], [-1.292828, 12.167495, 17.03856], [-1.292828, 12.167495, 20.185261], [3.027278, 4.14167, 12.318508], [3.027278, 4.14167, 15.465209], [3.027278, 4.14167, 18.61191], [0.065094, 8.104844, 12.318508], [0.065094, 8.104844, 15.465209], [0.065094, 8.104844, 18.61191], [0.065094, 8.104844, -0.0], [1.343463, 1.834389, 10.745158], [1.343463, 1.834389, 13.891859], [1.343463, 1.834389, 17.03856], [1.343463, 1.834389, 20.185261], [1.748908, 10.412126, 13.891859], [1.748908, 10.412126, 17.03856], [1.748908, 10.412126, 20.185261], [4.40672, 1.050062, 12.318508], [4.40672, 1.050062, 15.465209], [4.40672, 1.050062, 18.61191], [-1.314348, 11.196452, 12.318508], [-1.314348, 11.196452, 15.465209], [-1.314348, 11.196452, 18.61191], [-1.314348, 11.196452, -0.0], [0.052417, 4.964476, 10.745158], [0.052417, 4.964476, 13.891859], [0.052417, 4.964476, 17.03856], [0.052417, 4.964476, 20.185261], [3.039954, 7.282038, 13.891859], [3.039954, 7.282038, 17.03856], [3.039954, 7.282038, 20.185261]]}, "structure_after_relaxing_A": {"symbols": ["O", "O", "O", "O", "O", "O", "O", "O", "O", "O", "O", "O", "O", "O", "O", "O", "O", "O", "O", "O", "O", "O", "O", "O", "O", "O", "O", "O", "O", "O", "O", "O", "O", "O", "O", "O", "O", "O", "O", "O", "O", "O", "In", "In", "In", "In", "Ga", "Ga", "Ga", "Ga", "Ga", "Ga", "Ga", "Ga", "Ga", "Ga", "Ga", "Ga", "Ga", "Ga", "Ga", "Ga", "Ga", "Ga", "Ga", "Ga", "Ga", "Ga", "Ga", "Ga", "O", "O", "O", "O", "O", "O", "O", "O", "O", "O", "O", "O", "O", "O", "O", "O", "O", "O", "O", "O", "O", "O", "O", "O", "O", "O", "O", "O", "O", "O", "O", "O", "O", "O", "O", "O", "O", "O", "O", "O", "O", "O", "In", "In", "In", "In", "In", "In", "In", "Ga", "Ga", "Ga", "Ga", "Ga", "Ga", "Ga", "Ga", "Ga", "Ga", "Ga", "Ga", "Ga", "Ga", "Ga", "Ga", "Ga", "Ga", "Ga", "Ga", "Ga"], "cell": [[5.89, 0.0, 0.0], [-2.797629, 12.246515, 0.0], [0.0, 0.0, 21.758611]], "positions": [[0.161067, 1.877461, -0.032659], [0.150413, 1.875953, 3.067866], [0.14663, 1.862955, 6.14009], [0.156415, 1.874192, 9.222199], [2.777159, 1.979196, 3.081445], [2.776547, 1.99008, 6.14009], [2.780381, 1.980686, 9.208524], [0.166789, 5.96534, -0.054281], [0.174938, 6.121748, 3.044998], [0.189844, 6.144784, 6.14009], [0.176526, 6.123076, 9.242288], [2.989258, 6.30759, 3.099257], [3.018218, 6.351455, 6.14009], [2.990798, 6.308138, 9.193646], [0.307847, 10.261251, -0.022807], [0.260169, 10.145976, 3.073453], [0.250234, 10.128648, 6.14009], [0.258529, 10.148269, 9.207168], [2.894425, 10.285886, 3.073995], [2.892856, 10.245154, 6.14009], [2.894627, 10.297657, 9.216169], [1.568192, 12.28549, 1.521617], [1.545278, 12.245568, 4.605068], [1.549168, 12.258261, 7.681097], [1.5412, 3.893762, 1.531506], [1.536771, 3.929877, 4.605068], [1.536158, 3.927874, 7.675094], [1.543112, 3.896035, 10.760359], [4.430358, 4.078608, 1.520463], [4.460073, 4.125925, 4.605068], [4.462924, 4.124478, 7.676152], [-1.229128, 8.191631, 1.679495], [-1.152841, 8.167218, 4.605068], [-1.156212, 8.156971, 7.656719], [-1.223737, 8.188957, 10.609601], [1.498291, 8.341886, 1.627864], [1.455113, 8.312366, 4.605068], [1.458144, 8.312307, 7.674144], [-1.301572, 12.149222, 1.532815], [-1.307978, 12.131217, 4.605068], [-1.304939, 12.135277, 7.673729], [-1.298747, 12.151154, 10.76134], [3.032784, 4.169595, -0.021782], [3.053256, 4.164015, 3.075152], [3.055694, 4.195636, 6.14009], [3.055595, 4.163252, 9.211608], [0.061902, 8.123934, 3.111005], [0.052578, 8.116156, 6.14009], [0.059415, 8.128183, 9.16711], [1.34352, 1.834546, 1.521964], [1.34306, 1.838294, 4.605068], [1.343944, 1.835852, 7.676293], [1.706678, 10.364404, 1.527932], [1.668673, 10.311896, 4.605068], [1.673123, 10.329668, 7.683464], [1.709973, 10.365805, 10.769633], [4.399187, 1.043926, -0.02859], [4.396209, 1.026628, 3.073705], [4.387823, 1.019876, 6.14009], [4.399873, 1.030356, 9.220437], [-1.346243, 11.119308, 3.065899], [-1.359113, 11.110014, 6.14009], [-1.344097, 11.129509, 9.221272], [0.073751, 5.035358, 1.540629], [0.089786, 5.115032, 4.605068], [0.091669, 5.115438, 7.683439], [3.058661, 7.327917, 1.575828], [3.076839, 7.369512, 4.605068], [3.075856, 7.355575, 7.677645], [3.059576, 7.330644, 10.719621], [0.162378, 1.877002, 12.330805], [0.166758, 1.887209, 15.465209], [0.164105, 1.890939, 18.604225], [2.777046, 1.980658, 12.315903], [2.775662, 1.96871, 15.465209], [2.774299, 1.967236, 18.607385], [2.775286, 1.977342, -0.018185], [0.169786, 5.964685, 12.351693], [0.141034, 5.945367, 15.465209], [0.143431, 5.949923, 18.599724], [2.992377, 6.348008, 12.299536], [2.951338, 6.301147, 15.465209], [2.957732, 6.30666, 18.614731], [2.99153, 6.341061, 0.002165], [0.307175, 10.262757, 12.321585], [0.316709, 10.277805, 15.465209], [0.318491, 10.274915, 18.600612], [2.922744, 10.312658, 12.323912], [2.925613, 10.359306, 15.465209], [2.928328, 10.347242, 18.602235], [2.92244, 10.306683, -0.022373], [4.366161, 0.040977, 10.774207], [4.381972, 0.067882, 13.896912], [4.3852, 0.079019, 17.03856], [4.38279, 0.06379, 20.167467], [1.5472, 3.866323, 13.891471], [1.543088, 3.864886, 17.03856], [1.547215, 3.866561, 20.171137], [4.428898, 4.08689, 10.772285], [4.390028, 4.048161, 13.893251], [4.390785, 4.045881, 17.03856], [4.394408, 4.041109, 20.168301], [-1.292031, 8.211718, 13.878014], [-1.298414, 8.200633, 17.03856], [-1.299055, 8.225155, 20.192514], [1.499277, 8.347937, 10.665767], [1.538891, 8.378558, 13.883384], [1.549283, 8.381629, 17.03856], [1.537253, 8.377773, 20.184766], [-1.294969, 12.165378, 13.891796], [-1.292828, 12.167495, 17.03856], [-1.297143, 12.161399, 20.16946], [3.032333, 4.17462, 12.319272], [3.027278, 4.14167, 15.465209], [3.026172, 4.146195, 18.60443], [0.050628, 8.098309, 12.276581], [0.065094, 8.104844, 15.465209], [0.061212, 8.10258, 18.615007], [0.050302, 8.096989, 0.024443], [1.34629, 1.837938, 10.77347], [1.344842, 1.837088, 13.895025], [1.343463, 1.834389, 17.03856], [1.34737, 1.833755, 20.167606], [1.742278, 10.396257, 13.899631], [1.748908, 10.412126, 17.03856], [1.742188, 10.39484, 20.166161], [4.399504, 1.043384, 12.329691], [4.40672, 1.050062, 15.465209], [4.406436, 1.051218, 18.605848], [-1.329545, 11.181222, 12.329998], [-1.314348, 11.196452, 15.465209], [-1.31442, 11.186708, 18.601664], [-1.330655, 11.175191, -0.031115], [0.075123, 5.040459, 10.752287], [0.053742, 4.962755, 13.899512], [0.052417, 4.964476, 17.03856], [0.054495, 4.959622, 20.161995], [3.041078, 7.297117, 13.892641], [3.039954, 7.282038, 17.03856], [3.040299, 7.302086, 20.179681]]}}, "run_times": ["r²SCAN relaxation of a strained layer in the DFT code, 2 runs (20 atoms): 20 to 42 s each on 16 vCPUs (AMD EPYC).", "r²SCAN bands and permittivity of a strained layer in the DFT code, 2 runs (20 atoms): 116 to 134 s each on 16 vCPUs (AMD EPYC, Intel Xeon).", "r²SCAN, HSE06, dielectric-dependent hybrid and spin–orbit levels of a strained layer in the DFT code, 2 runs (20 atoms): 89 to 188 s each on 16 vCPUs (AMD EPYC, Intel Xeon).", "r²SCAN relaxation of the superlattice (140 atoms): 107 s on 16 vCPUs (AMD EPYC)."]}